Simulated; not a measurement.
{"formula": "BaAgF4", "space_group": "C2/c", "property": "magnetic ground state among collinear orders", "method": {"name": "r²SCAN", "program": "dft", "known_error": "On insulators without a U in our tests, it told rightly whether a magnet has a net moment or is an antiferromagnet in 124 of 135, missed measured ordered moments by 0.4 μB on average, and gave an order to 9 of 22 that really have none. Its competing phases and elements may have used any of our builds. Put on one zero, their energies agreed within 0.13 meV per atom in nine of ten, but about one magnetic run in fifty ended in another state."}, "notes": ["The moments are spins alone, and a site's is that within a sphere whose radius is about 0.4 of its atom's shortest bond.", "A label such as F1 counts that element's sites, in the structure's order."], "caution": "Some of these results are doubtful; see the notes after them.", "values": {"magnetic_order": "ferromagnetic", "kind_of_order_is_decided_in_this_method": false, "net_moment_μB_per_formula_unit": 1.0, "magnetisation_T": 0.12, "site_moments_μB": {"Ag": 0.55, "F1": 0.1, "F2": 0.12}, "list_of_orders": [{"order": "parallel spins", "energy_meV_per_magnetic_atom": 0}, {"order": "spins opposed in none of the Ag–Ag pairs at 4.57 Å, all at 5.78 Å and all at 5.97 Å", "energy_meV_per_magnetic_atom": 0.1}, {"order": "spins opposed in 1/4 of the Ag–Ag pairs at 4.57 Å, none at 5.78 Å and 1/4 at 5.97 Å", "energy_meV_per_magnetic_atom": 1.3}, {"order": "spins opposed in half of the Ag–Ag pairs at 4.57 Å, half at 5.78 Å and none at 5.97 Å", "energy_meV_per_magnetic_atom": 2.5}, {"order": "spins opposed in all of the Ag–Ag pairs at 4.57 Å, all at 5.78 Å and none at 5.97 Å", "energy_meV_per_magnetic_atom": 5.3}]}, "structure": {"cell": {"a": 10.943, "b": 4.764, "c": 7.81, "beta": 105.99}, "sites": [["Ag", "4c", 0.25, 0.25, 0], ["Ba", "4e", 0, 0.2572, 0.25], ["F", "8f", 0.0501, 0.2474, 0.9341], ["F", "8f", 0.2444, 0.0943, 0.3365]], "relaxed_in": "r²SCAN", "starting_structure": "a calculated one from the Alexandria database"}, "ground_state": {"method": "r²SCAN", "program": "dft", "energy_above_hull_meV_per_atom": 43}, "notes_on_the_results": {"notes": ["By their coarse meshes of k-points, the list's energies can be several meV off.", "The crystal lies 43 meV per atom above another structure of this formula, one from OQMD in space group I4/mcm.", "The magnetic order is undecided, since the lowest states are too close to rank with confidence. One of them has opposed spins and no net moment, and the values are for another.", "This is the lowest state found from 16 collinear starts. The list's distances and energies, per Ag, are from rougher runs with fewer k-points, on the structure relaxed from parallel spins. With the full k-points, and relaxed only where that promised a gain, the best other state lies 0.1 meV per Ag higher. In the rougher runs, an opposed order at +2.5 meV per Ag has a gap in r²SCAN that is 0.09 eV wider than parallel spins'. The list leaves out further states, from +2.5 up.", "Without a U, the gap in r²SCAN of a compound with moments on an open d shell can be several times too narrow."]}}